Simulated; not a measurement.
{"formula": "MnF5", "space_group": "Pnma", "property": "surface energy and band edges", "of": {"face": "(1 2 0)", "termination": "F, with half a plane of F at 0.86 Å, Mn at 1.37 Å, F at 1.58 Å, F at 1.72 Å, half a plane of F at 1.93 Å, F at 2.14 Å, F at 2.27 Å, 2 F at 2.46 Å, F at 2.69 Å and Mn at 2.95 Å beneath it as cut"}, "method": {"name": "r²SCAN+rVV10 on a slab", "program": "dft"}, "notes": ["The cut isn't flat, but goes round some atoms.", "The cut breaks 2.0 Mn–F (1.92 Å) bonds per nm², for the two new faces together.", "The slab is bare and stoichiometric. A learned potential (PET-OMat) chose its cut and starting positions, from which r²SCAN+rVV10 relaxed it, with its middle held.", "The remaining notes are on the crystal's structure and ground state.", "Without a U, the gap in r²SCAN+rVV10 of a compound with moments on an open d shell can be several times too narrow.", "r²SCAN+rVV10 can choose the wrong magnetic order, or give one to a crystal that really has none."], "caution": "Some of these results are doubtful; see the notes after them.", "values": {"surface_energy_J_per_m2": null, "ionisation_energy_eV": null, "electron_affinity_eV": null}, "structure": {"cell": {"a": 5.251, "b": 7.882, "c": 7.49}, "sites": [["Mn", "4c", 0.2635, 0.25, 0.0781], ["F", "4c", 0.0887, 0.25, 0.3048], ["F", "4c", 0.4252, 0.25, 0.8834], ["F", "4c", 0.4805, 0.25, 0.5301], ["F", "8d", 0.2266, 0.5369, 0.6191]], "relaxed_in": "r²SCAN+rVV10", "starting_structure": "a guess, made by putting other elements into another crystal's structure, and relaxing or resizing it with learned potentials", "slab": {"atoms": 144, "thickness_A": 18.9, "surface_cell": {"a": 7.49, "b": 13.13, "gamma": 90.0}}}, "ground_state": {"method": "r²SCAN+rVV10", "program": "dft", "energy_above_hull_meV_per_atom": 22, "magnetic_order": "ferromagnetic"}, "notes_on_the_results": {"notes": ["More than 3.5 Å below the face, neighbouring atoms move 0.6 Å against each other as the slab relaxes, so it may no longer be a piece of this crystal. So its figures are unreliable, and none is given as a value.", "In r²SCAN+U+rVV10 (U = 1.7 eV on Mn) the crystal has a gap of 0.44 eV. Here it's relaxed and cut without the U, which our slabs keep only for closed shells, or for magnets with a clear gap. The slab's d or f electrons may still have settled in other orbitals than the crystal's, which isn't checked directly.", "The remaining notes are on the crystal's structure and ground state.", "Another structure of this formula, one built by analogy with a form of CrF₅, in space group Pbcm, lies 15 meV per atom below the crystal."], "on_the_method": {"known_error": "None applies, since it gives no value."}}, "run_times": {"this_property": ["The learned potential PET-OMat, first guess at the structure, which DFT may not use (24 atoms): 12 s on 4 vCPUs (AMD EPYC).", "The learned potential PET-OMat, screening and relaxations of candidate slabs, 4 runs: from 2.5 min (at most 96 atoms, 1 face) to 9.6 min (at most 96 atoms, 12 faces) on 16 vCPUs (AMD EPYC), summing to 23 min.", "r²SCAN+rVV10 relaxation in a fixed cell, 14 runs (spin-polarised, cell with vacuum): from 3.2 min (72 atoms, 9 k-points, 11 steps) to 25 min (144 atoms, 15 k-points, 10 steps) on 16 vCPUs (Intel Xeon), summing to 2.8 h.", "r²SCAN+rVV10 single point, 14 runs (spin-polarised): from 19 s (24 atoms, 96 k-points) to 27 min (120 atoms, 48 k-points, cell with vacuum) on 16 vCPUs, summing to 87 min.", "r²SCAN+rVV10 single point, 2 runs (144 atoms, 40 k-points, spin-polarised, cell with vacuum): 12 to 14 min each on 32 vCPUs (Intel Xeon).", "r²SCAN+rVV10 single point with band energies, 5 runs (spin-polarised): from 8 s (24 atoms, 36 k-points, bands at 1 k-point) to 20 min (120 atoms, 48 k-points, bands at 14 k-points, cell with vacuum) on 16 vCPUs (Intel Xeon), summing to 50 min.", "r²SCAN+rVV10 single point with band energies, 2 runs (144 atoms, 40 k-points, bands at 14 k-points, spin-polarised, cell with vacuum): 21 to 24 min each on 32 vCPUs (Intel Xeon).", "HSE06 single point, 3 runs (spin-polarised): from 93 s (24 atoms, 36 k-points) to 23 min (72 atoms, 9 k-points, cell with vacuum) on 16 vCPUs (Intel Xeon), summing to 41 min.", "Together these used 137 vCPU-hours.", "These runs were for 5 cuts of its faces together."]}}